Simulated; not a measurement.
{"formula": "Sc3Au2Zn", "space_group": "P-3m1", "property": "orbital make-up of the electronic states", "method": {"name": "r²SCAN, with Löwdin's projections of the states", "program": "our DFT code", "known_error": "In our tests on 61 crystals, our DFT code and VASP agreed within 0.05 eV on a centre and 1 point on a share nine times in ten, but another choice of orbitals often changes a share by 10 to 60% of itself, and typically moves a centre by 0.1 eV, or by 0.3 for an early metal's d and 0.7 for a metal's p."}, "notes": ["Our DFT code projects the states on free atoms' orbitals, made orthogonal by Löwdin's method, and our own script averages over energy, so counts and shares are approximate.", "A shell's centre is the mean energy of the middle 80% of its filled states, over all its element's atoms, and its marks are the means around their 10% and 90% points. Its count includes its share of the bonds, so a formally empty shell has one too.", "In our tests against measurement (in arXiv:1505.05245 and arXiv:2007.11150), r²SCAN put the d states of Zn and Cd 1.6 to 3.2 eV too high.", "Energies are from the Fermi level, and states are counted down to −12 eV, or −17 for Sc 3d and Zn 3d. A shell may have gaps between its marks, so its centre is a mean and needn't be a level. Weight in a distant band can pull a mark far out, and the centre too.", "Densities of states are of both spins, and are converged to about 5%, except beside narrow peaks and in dips. Those at the Fermi level are averaged over about 0.1 eV, so beside a steep edge they take in its tail.", "The rest of the states lies in shells that aren't named, such as most elements' outer s, or in no orbital, as between the atoms. Most metals' empty p shells aren't projected on, so their neighbours' counts and shares take in part of that weight.", "The d shell of Sc is wide enough to take in part of the neighbours' states, so its weight in the filled states and at the Fermi level can be too high.", "These states are calculated without spin–orbit coupling, which would split Au 5d."], "caution": "The crystal's structure or ground state is in some doubt; see the notes after the results.", "values": {"filled_shells": {"Sc 3d": {"electrons_per_atom": 2.0, "centre_eV": -2.19, "lower_mark_eV": -5.6, "upper_mark_eV": -0.3}, "Au 5d": {"electrons_per_atom": 9.6, "centre_eV": -5.29, "lower_mark_eV": -5.9, "upper_mark_eV": -4.4}, "Zn 3d": {"electrons_per_atom": 9.9, "centre_eV": -7.4, "lower_mark_eV": -7.5, "upper_mark_eV": -7.3}}, "states_at_the_fermi_level_per_eV_per_atom": 0.61, "mean_states_per_eV_per_atom_in_ranges_from_the_fermi_level": {"−1.5 to 0 eV": 0.6, "−0.3 to 0 eV": 0.53, "0 to 0.3 eV": 0.69, "0 to 1.5 eV": 1.05}, "shares_at_the_fermi_level_percent": {"Sc 3d": 68, "Au 5d": 5, "the rest": 27}, "states_at_the_fermi_level_per_eV_per_atom_of_its_element": {"Sc 3d": 0.83, "Au 5d": 0.087, "Zn 3d": 0.012}}, "structure": {"cell": {"a": 4.754, "c": 11.725}, "sites": [["Sc", "2c", 0, 0, 0.2494], ["Sc", "2d", "1/3", "2/3", 0.0817], ["Sc", "2d", "1/3", "2/3", 0.5791], ["Au", "1a", 0, 0, 0], ["Au", "1b", 0, 0, 0.5], ["Au", "2d", "1/3", "2/3", 0.8157], ["Zn", "2d", "1/3", "2/3", 0.3281]], "relaxed_in": "r²SCAN", "starting_structure": "a calculated one from the Alexandria database"}, "ground_state": {"method": "r²SCAN", "program": "our DFT code", "energy_above_hull_meV_per_atom": 6, "magnetic_order": "none"}, "notes_on_the_results": {"notes": ["Within 1.5 eV of the Fermi level the density of states, per eV and atom and averaged over about 0.1 eV, is highest (1.44) at +1.15 eV. Within 1.5 eV of the Fermi level it is lowest (0.50) at −0.15 eV.", "The remaining notes are on the crystal's structure and ground state.", "Learned potentials relaxed some other structures of this formula and put them higher, and DFT didn't calculate them, so one may still be lower."]}, "run_times": {"this_property": ["Our DFT code, r²SCAN single point with density of states (12 atoms, 243 k-points, 1,536-point k-mesh for the density of states): 12 s on 16 vCPUs (AMD EPYC)."]}}